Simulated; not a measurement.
{"series": "One layer on MoSiGeN₄ (N–Si–N–Mo–N–Ge–N from the bottom), antiparallel, on a common lattice", "what_changes": "the upper layer", "about": "These values are gathered from the members' own records, and the series may have further members that aren't given here. A pair of members is compared in the methods that have both. The methods disagree on it if two put it in opposite orders, each by more than any stated margin, and it's otherwise too close to tell if one is within that margin. Signs are counted likewise. A percentage is null where the mean size is within the margin. Agreement between methods doesn't show that they're right.", "quantities": [{"quantity": "the barrier to sliding out of the lower hollow, in meV per cell"}, {"quantity": "the binding energy, in meV/Å²"}, {"quantity": "the spacing in the lower hollow, in Å", "methods_and_checks": ["Plane-wave PAW DFT in VASP, for free-standing layers with static nuclei, each in its method's own structure. Any values in HSE06 or the RPA are instead single points on the r²SCAN+rVV10 structures. Each layer's type of structure is assumed, and it may never have been made in that form. r²SCAN+rVV10's steps are 10% off measured ones in bilayers and 20% in thicker stacks, for BN and dichalcogenides. It puts MoS₂'s above those of WS₂, MoSe₂ and WSe₂, where the one study of all four puts it lowest. Barriers, binding energies and gaps weren't checked against measurements, and the one wall's width that was is 51% too large. "], "members": [{"member": "MoSiGeN₄ (N–Ge–N–Mo–N–Si–N from the bottom)", "r²SCAN+rVV10": 2.778, "LDA": 2.762}, {"member": "MoSiGeN₄ (N–Si–N–Mo–N–Ge–N from the bottom)", "r²SCAN+rVV10": 2.839, "LDA": 2.777}], "agreement": {"margin": 0.005, "all methods": {"on_each_member's_sign": {"agree": 2, "disagree": 0}, "on_each_pair's_order": {"agree": 1, "disagree": 0}}, "LDA against r²SCAN+rVV10": {"on_each_member's_sign": {"agree": 2, "disagree": 0}, "on_each_pair's_order": {"agree": 1, "disagree": 0}, "mean_difference": -0.039, "mean_absolute_difference_as_percent_of_the_mean_size": 1.4, "mean_absolute_difference_in_changes_between_members_as_percent_of_their_mean_size": 75.4}}}, {"quantity": "the gap in the hollow that is lower in r²SCAN+rVV10, in eV", "methods_and_checks": ["Plane-wave PAW DFT in VASP, for free-standing layers with static nuclei, each in its method's own structure. Any values in HSE06 or the RPA are instead single points on the r²SCAN+rVV10 structures. Each layer's type of structure is assumed, and it may never have been made in that form. r²SCAN+rVV10's steps are 10% off measured ones in bilayers and 20% in thicker stacks, for BN and dichalcogenides. It puts MoS₂'s above those of WS₂, MoSe₂ and WSe₂, where the one study of all four puts it lowest. Barriers, binding energies and gaps weren't checked against measurements, and the one wall's width that was is 51% too large. "], "members": [{"member": "MoSiGeN₄ (N–Ge–N–Mo–N–Si–N from the bottom)", "r²SCAN+rVV10": 1.35, "LDA": 1.209, "HSE06": 1.772}, {"member": "MoSiGeN₄ (N–Si–N–Mo–N–Ge–N from the bottom)", "r²SCAN+rVV10": 0.88, "LDA": 0.725, "HSE06": 1.278}], "agreement": {"margin": 0.02, "all methods": {"on_each_member's_sign": {"agree": 2, "disagree": 0}, "on_each_pair's_order": {"agree": 1, "disagree": 0}}, "LDA against r²SCAN+rVV10": {"on_each_member's_sign": {"agree": 2, "disagree": 0}, "on_each_pair's_order": {"agree": 1, "disagree": 0}, "mean_difference": -0.148, "mean_absolute_difference_as_percent_of_the_mean_size": 13.3, "mean_absolute_difference_in_changes_between_members_as_percent_of_their_mean_size": 3.0}, "HSE06 against r²SCAN+rVV10": {"on_each_member's_sign": {"agree": 2, "disagree": 0}, "on_each_pair's_order": {"agree": 1, "disagree": 0}, "mean_difference": 0.41, "mean_absolute_difference_as_percent_of_the_mean_size": 36.8, "mean_absolute_difference_in_changes_between_members_as_percent_of_their_mean_size": 5.1}}}]}